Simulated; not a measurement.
{"formula": "In2Ga2Sn", "space_group": "P4/mbm", "property": "Mössbauer parameters", "of": {"nucleus": "119Sn"}, "method": {"name": "r²SCAN", "program": "dft", "known_error": "In our tests its isomer shifts missed 27 measured ones by 0.12 mm/s on average, and its splittings were typically a quarter off, and too large for tin(II)."}, "notes": ["The parameters are for atoms at rest. Velocities are for the γ ray of 23.87 keV. The splitting has the sign of eQVzz, for the excited level's tabulated quadrupole moment Q of −132 mb (Stone, IAEA, INDC(NDS)-0833, 2021).", "The isomer shift is against CaSnO₃ or SnO₂, from the density at the nucleus by a straight line that is fitted to the measured shifts of 27 sites. How well it ranks similar crystals hasn't been tested.", "Spin–orbit coupling is left out, which can move the gradients at and beside In and Sn. In our tests it moved some heavy elements' by next to nothing, and Bi's in Bi₂Se₃ by over half.", "The remaining notes are on the crystal's structure and ground state.", "r²SCAN puts grey tin, the reference for Sn, about 0.1 eV per atom too far below white tin, the metal (against the real difference in Mehl et al., arXiv:2010.07168). So a metal's formation energy can be about 0.1 eV too high for each Sn atom, as our fit to measured intermetallics also finds, with a wide scatter. That changes its energy above the hull only where elemental Sn is a competing phase."], "values": {"sites": {"Sn": {"isomer_shift_mm_per_s": 2.75, "quadrupole_splitting_mm_per_s": -0.28, "Vzz_1e21_V_per_m2": 3.39, "asymmetry": 0, "Vzz_axis": "along c"}}}, "structure": {"cell": {"a": 7.465, "c": 4.253}, "sites": [["In", "4g", 0.183, 0.683, 0], ["Ga", "4h", 0.3771, 0.8771, 0.5], ["Sn", "2b", 0, 0, 0.5]], "relaxed_in": "r²SCAN", "starting_structure": "a calculated one from the Alexandria database"}, "ground_state": {"method": "r²SCAN", "program": "dft", "energy_above_hull_meV_per_atom": 109, "magnetic_order": "none"}, "notes_on_the_results": {"notes": ["At Sn, a coarser mesh of k-points changes the quadrupole splitting by 0.02 mm/s.", "By Löwdin's projections, Sn's valence shell holds 1.52 s and 2.23 p electrons, of which the p orbital along the axis of Vzz holds 0.75 electrons, and the two across it 0.74 each on average. These counts move charge from anions to cations, so they compare only between sites with like neighbours, and to about 0.03 electron. In our tests an imbalance of under 0.2 electron followed the gradient poorly. In a few test crystals an s electron was worth about +3.6 mm/s of shift, and a p electron −0.4."]}, "run_times": {"this_property": ["r²SCAN single point with electric field gradients, 2 runs (10 atoms): 11 s (784 k-points) and 16 s (1,664 k-points) on 16 vCPUs (Intel Xeon).", "r²SCAN single point (10 atoms, 384 k-points): 34 s on 4 vCPUs (Intel Xeon).", "Together these used 9.5 vCPU-minutes."]}}